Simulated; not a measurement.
{"formula": "LaCo4P12", "space_group": "Im-3", "property": "optical response and colour of a metal", "method": {"name": "r²SCAN", "program": "dft", "known_error": "In our tests on 21 metals, its reflectance near 633 nm missed the measured one by 4 percentage points in the median, but by 19 to 28 in copper, TiN and AuAl₂, and in an earlier test by 38 in VN."}, "notes": ["The spectrum is that of independent particles, without local fields or spin–orbit coupling. The free electrons' damping isn't calculated, but taken as 0.1 eV. The transitions between bands are smeared by 0.1 eV, and their lifetimes, which would smooth peaks and dips, are left out.", "A reflectance is a flat surface's at normal incidence, and the colour is that of its mirror reflection in daylight. They and ε are means over polarisations. The film is free-standing and has that mean ε, and the sunlight is AM1.5G. The sphere is far smaller than the wavelength, and a value for a range is a mean over photon energy.", "r²SCAN misplaces the f levels of La, so the transitions from or to them are unreliable.", "The lowest plasmon is taken as the first energy at which ε₁ rises through zero with an ε₂ under 2, or under 5 if that zero is sharp.", "The remaining notes are on the crystal's structure and ground state.", "r²SCAN puts the magnetic metals Cr, Fe and Co too low in energy beside many of their compounds, so one that has been made can seem unstable, most of all where that element is among its competing phases."], "structure": {"cell": {"a": 7.802}, "sites": [["La", "2a", 0, 0, 0], ["Co", "8c", 0.25, 0.25, 0.25], ["P", "24g", 0, 0.1499, 0.3559]], "relaxed_in": "r²SCAN", "starting_structure": "a calculated one from the Alexandria database"}, "values": {"unscreened_plasma_energy_of_free_electrons_eV": 2.51, "lowest_plasmon_eV": null, "interband_onset_eV": null, "reflectance_percent": {"450 nm": 51, "550 nm": 45, "633 nm": 41, "650 nm": 39}, "permittivity_at_633_nm": {"ε1": 19, "ε2": 6.5}, "interband_ε2": {"0.5 eV": 70, "0.75 eV": 34, "1 eV": 9.5, "1.25 eV": 8.0, "1.5 eV": 5.6, "2 eV": 7.2, "3 eV": 22, "5 eV": 15}, "colour_CIELAB": {"L*": 73, "a*": -1, "b*": -6, "C*": 6}, "sunlight_absorbed_by_an_opaque_piece_percent": 54, "daylight_through_a_10_nm_film_percent": 27, "absorption_of_a_small_sphere_in_water_um2_per_um3": {"400 to 700 nm": 5.4, "700 to 1350 nm": 7.4}, "mean_interband_ε2_from_800_to_2500_nm": 22}, "ground_state": {"method": "r²SCAN", "program": "dft", "energy_above_hull_meV_per_atom": 103, "magnetic_order": "none"}, "notes_on_the_results": {"notes": ["The mean ε₁ first rises through zero at 1.14 eV, but with an ε₂ of 9.2 that is too damped to count as a plasmon. The mean ε has no plasmon up to 22 eV.", "Up to 8 eV, the mean ε₂ of the transitions between bands has a local peak of 23 at 2.8 eV. It is already over 1 at 0.3 eV, the lowest energy that is looked at, so no onset is given.", "Between 0.5 and 5 eV, a small sphere of it in water absorbs with its most prominent peak at 1.08 eV, where its cross-section for each volume is 12 μm² per μm³ and ε is −2.2 + 9.4i. By 5 eV that cross-section has risen further, to 35. The sphere's plasmon needs ε₁ near −3.5 and a small ε₂."]}, "run_times": {"this_property": ["r²SCAN single point with independent-particle optics (17 atoms, 256 k-points, 177 bands, k·p interpolation between the k-points): 55 s on 4 vCPUs (AMD EPYC)."]}}